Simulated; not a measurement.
{"formula": "Gd3Co2Ge4", "space_group": "C2/m", "property": "surface energy and work function", "of": {"face": "(0 0 1)", "terminations": ["Ge, with Gd at 0.62 Å beneath it as cut", "Gd, with Co at 0.45 Å beneath it as cut"]}, "method": {"name": "r²SCAN on a slab", "program": "dft", "known_error": "In our r²SCAN tests on four faces of Fe and Ni, work functions were 0.25 to 1.0 eV too low, and Fe's mean surface energy matched measurement; other magnets' are untested."}, "notes": ["The slab was started in the crystal's magnetic order, and no other was tried at the face.", "The surface stress is rough: in our test on one face of a metal, it went from 0.8 to 1.9 N/m with the mesh and the thickness.", "The moments are sizes, for each element's outermost atoms, however deep those lie. Each is within a sphere whose radius is about 0.4 of its atom's shortest bond, so a change in that bond at the face changes the value by that alone.", "The cut breaks 17.8 Gd–Ge (2.99 to 3.09 Å), 8.9 Gd–Gd (3.79 to 3.80 Å) and 4.5 Co–Ge (2.40 Å) bonds per nm², for the two new faces together.", "The slab's two sides differ, so its energy and stress are their means, and any pair of numbers is in the order of the terminations.", "The slab is bare and stoichiometric. A learned potential (PET-OMat, with Tb for Gd) chose its cut and starting positions, from which r²SCAN relaxed it, with its middle held. A reconstruction may have been missed, and no other thickness was tried.", "The remaining notes are on the crystal's structure and ground state.", "r²SCAN puts the magnetic metals Cr, Fe and Co too low in energy beside many of their compounds, so one that has been made can seem unstable, most of all where that element is among its competing phases.", "A non-collinear magnetic order, of which none was calculated, may be lower.", "r²SCAN can give a metal moments that are too large, or that the real one lacks, and can choose the wrong order."], "caution": "The crystal's structure or ground state is in some doubt; see the notes after the results.", "values": {"mean_surface_energy_J_per_m2": 1.15, "work_function_eV": [4.18, 2.76], "mean_tensile_surface_stress_averaged_over_directions_N_per_m": 1.7, "outer_atoms_move_out_from_slab_middle_A": [{"Ge": 0.06}, {"Gd": -0.01}], "moment_within_spheres_of_topmost_atoms_μB": [{"Gd": 7.12, "Co": 1.25}, {"Gd": 7.08, "Co": 1.15}], "their_moment_within_spheres_in_the_crystal_μB": [{"Gd": 7.15, "Co": 1.24}, {"Gd": 7.09, "Co": 1.24}]}, "structure": {"cell": {"a": 10.719, "b": 4.186, "c": 8.094, "beta": 107.59}, "sites": [["Gd", "2a", 0, 0, 0], ["Gd", "4i", 0.3759, 0, 0.3085], ["Co", "4i", 0.3104, 0, 0.6337], ["Ge", "4i", 0.1002, 0, 0.4007], ["Ge", "4i", 0.289, 0, 0.9201]], "relaxed_in": "r²SCAN", "starting_structure": "a calculated one from the Materials Project", "slab": {"atoms": 36, "thickness_A": 15.4, "surface_cell": {"a": 5.75, "b": 8.26, "gamma": 109.2}}}, "ground_state": {"method": "r²SCAN", "program": "dft", "energy_above_hull_meV_per_atom": 21, "magnetic_order": "antiferromagnetic"}, "notes_on_the_results": {"notes": ["Another cut of this face gives 1.2 J/m², as the mean of its two sides.", "The remaining notes are on the crystal's structure and ground state.", "In its magnetic order, a distortion shifts atoms by up to 0.01 Å, which is averaged out in the structure that is given."]}, "run_times": {"this_property": ["The learned potential PET-OMat, first guess at the structure, which DFT may not use (18 atoms): 8 s on 4 vCPUs (AMD EPYC).", "The learned potential PET-OMat, screening and relaxations of candidate slabs, 3 runs (at most 96 atoms): from 36 s (1 face) to 4.0 min (16 faces) on 16 vCPUs, summing to 5.3 min.", "r²SCAN relaxation in a fixed cell, 4 runs (spin-polarised, cell with vacuum): from 3.9 min (36 atoms, 35 k-points, 5 steps) to 17 min (54 atoms, 25 k-points, 5 steps) on 16 vCPUs (Intel Xeon), summing to 44 min.", "r²SCAN relaxation in a fixed cell (72 atoms, 21 k-points, spin-polarised, cell with vacuum, 6 steps): 12 min on 32 vCPUs (Intel Xeon).", "r²SCAN single point, 8 runs (spin-polarised): from 73 s (18 atoms, 637 k-points) to 22 min (54 atoms, 49 k-points, cell with vacuum) on 16 vCPUs, summing to 68 min.", "r²SCAN single point (72 atoms, 40 k-points, spin-polarised, cell with vacuum): 14 min on 32 vCPUs (Intel Xeon).", "Together these used 45 vCPU-hours.", "These runs were for 5 cuts of its faces together."]}}